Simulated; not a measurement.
{"formula": "Ca3GeO", "space_group": "Pm-3m", "property": "point defect", "of": {"defect": "O on Ge's site"}, "method": {"name": "r²SCAN supercell at one k-point, searched from several starting structures in PBEsol, corrected for its size, and set against HSE06's band edges", "program": "VASP 6.6.1, with our DFT code for the band edges and the permittivity, and pydefect 0.10.1 for the correction", "known_error": "This sort of defect wasn't checked systematically, but donors' levels deeper than 0.1 eV were 0.4 eV from measured ones on average, and anion vacancies' 0.6 eV; formation energies were 0.5 eV off for Schottky and Frenkel pairs, nearly all in halides, and a like calculation of neutral oxygen vacancies was 0.8 eV off."}, "notes": ["Charges from +2 to 0 were calculated, in a supercell of 50 atoms whose images lie 10.5 Å apart. There, at one mean-value k-point, away from Γ, VASP relaxed eight defect structures with PBEsol, and then, with r²SCAN, the best at each charge that the defect held. A relaxation stops, often at its first step in the second functional, once it is predicted to gain under 4 meV more in the first or 8 meV in the second, and that gain is counted. One that runs out of steps may have up to 50 meV left. The size correction (after Kumagai and Oba) uses a static permittivity of 31, from our DFT code's perturbation theory with r²SCAN. That functional gives this crystal a direct gap of only 0.24 eV, so the permittivity is a rough one, from a coarse k-mesh that avoids the points of high symmetry.", "O₂ is taken as no richer than at 1000 K and 1 bar, and all else is at 0 K.", "Only the nearest neighbours are listed, so longer bonds may be left out.", "The remaining notes are on the crystal's structure and ground state.", "A measured crystal that otherwise matches it is reported with a distortion to a lower symmetry, which the calculated one lacks."], "caution": "Some of these results are doubtful; see the notes after them.", "structure": {"cell": {"a": 4.705}, "sites": [["Ca", "3c", 0, 0.5, 0.5], ["Ge", "1a", 0, 0, 0], ["O", "1b", 0.5, 0.5, 0.5]], "relaxed_in": "r²SCAN", "starting_structure": "a calculated one from the Materials Project"}, "values": {"host_band_gap_eV": 0.49, "stable_charges": [1, 0], "further_charges_may_be_stable": true, "transition_levels": [{"charges": "+1/0", "above_valence_band_eV": 0.23, "below_conduction_band_eV": 0.25}], "formation_energy_with_fermi_level_at_valence_band_top_eV": {"+2": 3.29, "+1": 2.79, "0": 3.03}, "formation_energy_with_fermi_level_in_mid_gap_eV": 3.03, "growth_for_these_energies": {"favours_the_defect": "most", "chemical_potentials_from_elements_at_0_K_eV": {"O": -6.44, "Ge": -2.27}, "in_equilibrium_with": ["elemental Ca", "solid CaO from the Materials Project"]}, "opposite_growth": {"chemical_potentials_from_elements_at_0_K_eV": {"O": -5.88, "Ge": -0.86}, "in_equilibrium_with": ["solid Ca₂Ge from the Materials Project", "solid CaGe from the Materials Project"], "adds_to_formation_energy_eV": 0.85}, "unpaired_electrons": {"+1": 1, "0": 0}, "capture_of_a_carrier": {"charge_before": 1, "captures": "electron", "zero_phonon_line_eV": 0.25, "relaxation_energy_eV": 0.24, "mean_phonon_energy_meV": 34, "huang_rhys_factor": 7.1, "classical_barrier_to_nonradiative_capture_eV": 0.0, "emission_peak_if_radiative_eV": null, "emission_width_at_300_K_eV": null}}, "ground_state": {"method": "r²SCAN", "program": "our DFT code", "energy_above_hull_meV_per_atom": 0, "magnetic_order": "none"}, "notes_on_the_results": {"notes": ["Aligned by the mean electrostatic potential, HSE06's valence-band top lies 0.14 eV below r²SCAN's, and its conduction-band bottom 0.12 eV above r²SCAN's, whose gap is 0.23 eV with the supercell's settings. Unless it is said below, a deep level stays put while those edges move, so its depth changes by that edge's shift.", "At a charge of +1, with one unpaired electron and 32% of the atoms' spin on one O and one Ca, it has 5 Ca at 2.23 to 2.51 Å, where Ge had 12 Ca at 3.33 Å, and lies 1.5 Å off the site. At a charge of 0, it has 5 Ca at 2.19 to 2.46 Å, where Ge had 12 Ca at 3.33 Å, and lies 1.7 Å off the site.", "At a charge of +2 it or the atoms near it can rearrange, but the best such structure that was found misses being stable by 0.50 eV where it comes nearest: it has 4 Ca at 2.25 to 3.45 Å, where Ge had 12 Ca at 3.33 Å, and lies 1.2 Å off the site.", "At a charge of +1 the defect can capture an electron from the conduction-band bottom, which frees 0.25 eV. The atoms then move, by 1.5 amu^½ Å in mass-weighted distance, and give 0.24 eV to phonons, so the emission peaks at 0.01 eV. Of that relaxation, 0.11 eV is the correction for the cell's size, mostly for the ions' polarisation beyond it. The motion and its forces are only those within the cell. By the forces that set off that motion, the phonons' mean energy is 34 meV, and so the Huang–Rhys factor is 7.1. That makes the band 0.22 eV wide at half its height in the cold, and 0.28 eV at 300 K. The two states' parabolas cross 0.00 eV up, which is the classical barrier to capture without light. Any error in HSE06's gap passes into these energies. Stiff modes rule the phonons' mean energy, so the Huang–Rhys factor is a lower bound. By these energies so much of what the capture frees goes to phonons that it would hardly give light, so its peak and width are only for information. In our tests in GaN, this method's emission peaks were 0.15 to 0.9 eV too low.", "No run was made at a negative charge, since the search stops where PBEsol shows no level of the defect's own for more electrons, so such a state isn't ruled out.", "Another form of this crystal is 2 meV per atom lower, so this one may be unstable to a distortion that this supercell can't hold.", "The remaining notes are on the crystal's structure and ground state.", "In r²SCAN, a gap as narrow as this crystal's is often half the real one, or less."]}, "run_times": {"this_property": ["Our DFT code, r²SCAN single point (5 atoms, 5×5×5 k-mesh): 4 s on 4 vCPUs (AMD EPYC).", "Our DFT code, HSE06 single point (5 atoms, 128 k-points): 9 s on 16 vCPUs (AMD EPYC).", "Our DFT code, HSE06 single point with band energies (5 atoms, 128 k-points, bands at 2 k-points): 20 s on 16 vCPUs (AMD EPYC).", "Our DFT code, r²SCAN single point with band energies (5 atoms, 256 k-points, bands at 4 k-points): 6 s on 4 vCPUs (AMD EPYC).", "Our DFT code, r²SCAN DFPT permittivity and Born charges with their ground state (5 atoms, 5×5×5 k-mesh): 36 s on 4 vCPUs (AMD EPYC).", "Our DFT code, r²SCAN DFPT Γ-point phonons with their ground state (5 atoms, 5×5×5 k-mesh): 2.2 min on 4 vCPUs (AMD EPYC).", "pydefect, finite-size charge corrections, 7 runs: 2 to 3 s each on 4 vCPUs (AMD EPYC), summing to 17 s.", "Its runs, timed or not, include those on the perfect crystal, and any on an element, but not those behind its hull of competing phases."]}}